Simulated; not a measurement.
{"formula": "WN", "space_group": "P-6m2", "property": "phonon spectrum", "method": {"name": "harmonic phonons by finite displacements in r²SCAN", "program": "Our DFT code for the forces and phonopy 4.13 for the interpolation, with our own scripts for the force constants and sums", "known_error": "In our tests of r²SCAN, 11 of 136 crystals with a measured structure had an imaginary mode, and in 7 crystals whose lowest mode was at 20i to 73i cm⁻¹, VASP's lay within 9 cm⁻¹ of it."}, "notes": ["The electrons are smeared by 0.15 eV, which weakens any anomaly that comes from the Fermi surface.", "The zone's boundary is listed only where a wave doubles the cell.", "In a metal an imaginary mode can depend on the functional: in our test on a compound without moments, one of about 70i cm⁻¹ in r²SCAN was a real 75 in PBEsol.", "The k-points can move a metal's low modes far: in our tests a denser mesh raised one by half in one metal, and made a large imaginary one real in another.", "A negative frequency is an imaginary one.", "The values leave out spin–orbit coupling.", "The remaining notes are on the crystal's structure and ground state.", "A real form can lie above another if it is made at high pressure or temperature. DFT can also misrank two forms, as r²SCAN puts rutile above anatase, and hcp Co above bcc."], "caution": "Some of these results are doubtful; see the notes after them.", "values": {"has_imaginary_modes": true, "most_imaginary_frequency_cm-1": -214, "most_imaginary_at": "K", "highest_frequency_cm-1": 581, "optical_frequencies_at_gamma_cm-1": [463, 463, 474], "frequencies_at_zone_boundary_cm-1": {"L": [55, 113, 158, 378, 466, 503], "M": [63, 79, 85, 227, 429, 581], "A": [95, 95, 213, 421, 430, 430]}, "dispersion_cm-1": {"(ζ, 0, 0)": {"ζ = 0": [0, 0, 0, 463, 463, 474], "ζ = 1/8*": [41, 71, 115, 443, 458, 473], "ζ = 1/4": [71, 107, 166, 361, 445, 507], "ζ = 3/8*": [80, 100, 126, 270, 434, 557], "ζ = 1/2": [63, 79, 85, 227, 429, 581]}, "(ζ, ζ, 0)": {"ζ = 0": [0, 0, 0, 463, 463, 474], "ζ = 1/6*": [72, 135, 161, 328, 453, 516], "ζ = 1/4": [49, 135, 163, 209, 473, 561], "ζ = 1/3": [-214, -52, 152, 163, 500, 560], "ζ = 1/2": [63, 79, 85, 227, 429, 581]}, "(0, 0, ζ)": {"ζ = 0": [0, 0, 0, 463, 463, 474], "ζ = 1/8*": [31, 31, 88, 439, 448, 448], "ζ = 1/4": [66, 66, 162, 386, 424, 424], "ζ = 3/8*": [89, 89, 202, 398, 423, 423], "ζ = 1/2": [95, 95, 213, 421, 430, 430]}}, "density_of_states": {"bin_width_cm-1": 40, "percent_of_modes": [0, 6, 16, 17, 11, 1, 1, 1, 2, 5, 13, 11, 7, 5, 2], "percent_imaginary": "<0.1"}, "mean_frequency_cm-1": null, "zero_point_energy_meV_per_atom": null, "vibrational_entropy_J_per_K_mol_atoms": null, "isochoric_heat_capacity_J_per_K_mol_atoms": null}, "structure": {"cell": {"a": 2.852, "c": 2.891}, "sites": [["W", "1a", 0, 0, 0], ["N", "1d", "1/3", "2/3", 0.5]], "relaxed_in": "r²SCAN", "starting_structure": "a calculated one from the Materials Project"}, "ground_state": {"method": "r²SCAN", "program": "our DFT code", "energy_above_hull_meV_per_atom": 326, "magnetic_order": "none"}, "notes_on_the_results": {"notes": ["The force constants are from frozen waves at 12 distinct wavevectors, on a superlattice that is at least 11 Å across. One more wave was calculated, where the interpolation was imaginary.", "There are imaginary modes at 1 of the 13 wavevectors that were calculated. The lowest calculated mode is 214i cm⁻¹ at K. It has 100% of its kinetic energy on N, and moves the atoms mostly along c. N moves furthest. So the crystal, as calculated, would distort at 0 K, unless zero-point motion prevents it. Heat can make such a structure stable, which harmonic phonons can't show.", "The sums over the modes don't count as values, since they need every mode to be real. With every imaginary mode taken as a real one of the same size, the sums over the zone give a mean frequency of 282 cm⁻¹, a zero-point energy of 52.5 meV per atom, and at 298 K an entropy of 25.1 and a heat capacity of 20.7 J/(K·mol of atoms).", "The dispersion's lines are in the reciprocal axes of the conventional cell, and run from Γ up to the wave that doubles the primitive cell. A point with * is interpolated, which is least sure for the lowest branches, and can make a real mode imaginary. Here the interpolation may well make the lowest modes too soft.", "The remaining notes are on the crystal's structure and ground state.", "The crystal lies 326 meV per atom above another structure of this formula, one from OQMD in space group Pm-3m."]}, "run_times": {"this_property": ["Our DFT code, r²SCAN single point, 2 runs (2 atoms): 5 s (24×24×24 k-mesh) and 15 s (13,524 k-points) on 4 vCPUs.", "Our DFT code, r²SCAN single point, 29 runs: from 18 s (2 atoms, 24×24×24 k-mesh) to 82 s (8 atoms, 3,456 k-points) on 16 vCPUs, summing to 26 min.", "phonopy, phonon spectrum and thermal properties from given force constants (2 atoms): 2 s on 4 vCPUs (Intel Xeon).", "phonopy, phonon density of states from given force constants (2 atoms): 3 s on 4 vCPUs (Intel Xeon).", "phonopy, phonon dispersion from given force constants (2 atoms): 2 s on 4 vCPUs (Intel Xeon).", "Together these used 6.8 vCPU-hours."]}}